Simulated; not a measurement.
{"formula": "Cs2Ce2HfSe6", "space_group": "C2/m", "property": "magnetic ground state among collinear orders", "method": {"name": "r²SCAN+rVV10", "program": "dft", "known_error": "On compounds of Ce, Yb and the actinides in our tests, it told rightly whether a magnet has a net moment or is an antiferromagnet in 29 of 41, and gave moments to 30 of 43 that have no magnetic order. Its competing phases and elements may have used any of our builds. Put on one zero, their energies agreed within 0.13 meV per atom in nine of ten, but about one magnetic run in fifty ended in another state."}, "notes": ["The moments are spins alone, and a site's is that within a sphere whose radius is about 0.4 of its atom's shortest bond.", "The values with spin–orbit coupling rest on a further run, with no atom moved and the spins started along c. All the others leave it out. A small change in Ce's spin doesn't show that the coupling matters little.", "r²SCAN leaves the 4f electron of trivalent Ce at the Fermi level, which can make an insulator a metal. A partly filled 4f shell has several states in r²SCAN, and a calculation can end in one that is up to 0.1 eV per atom above the lowest.", "Beside the open 4f shell of trivalent Ce, Eu or Yb, the gap in r²SCAN+rVV10 usually opens at the 4f levels, and was 4 to 8 times too narrow in our tests on five oxides.", "The moment on Ce is the spin alone, without the orbital moment, which opposes the spin and is usually larger."], "caution": "Some of these results are doubtful; see the notes after them.", "values": {"magnetic_order": "antiferromagnetic", "kind_of_order_is_decided_in_this_method": false, "net_moment_μB_per_formula_unit": 0.0, "site_moments_μB": {"Ce": [1.01, -1.01]}, "with_spin_orbit": {"sizes_of_spin_moments_μB": {"Ce": 1.0}}, "without_it_on_the_same_k_points": {"sizes_of_spin_moments_μB": {"Ce": 1.01}}, "list_of_orders": [{"order": "the ground state's order (spins opposed in all of the Ce–Ce pairs at 4.17 Å, all at 4.21 Å and all at 8.75 Å)", "energy_meV_per_magnetic_atom": -0.5}, {"order": "spins opposed in all of the Ce–Ce pairs at 4.17 Å, all at 4.21 Å and none at 8.75 Å", "energy_meV_per_magnetic_atom": -0.5}, {"order": "spins opposed in all of the Ce–Ce pairs at 4.17 Å, none at 4.21 Å and none at 8.75 Å", "energy_meV_per_magnetic_atom": -0.1}, {"order": "spins opposed in all of the Ce–Ce pairs at 4.17 Å, none at 4.21 Å and all at 8.75 Å", "energy_meV_per_magnetic_atom": 0.0}, {"order": "parallel spins", "energy_meV_per_magnetic_atom": 0}]}, "structure": {"cell": {"a": 7.307, "b": 12.523, "c": 8.801, "beta": 106.82}, "sites": [["Cs", "4g", 0, 0.1732, 0], ["Ce", "4h", 0, 0.3334, 0.5], ["Hf", "2c", 0, 0, 0.5], ["Se", "4i", 0.2395, 0, 0.3167], ["Se", "8j", 0.2181, 0.1524, 0.6847]], "relaxed_in": "r²SCAN+rVV10", "starting_structure": "a calculated one from the Alexandria database"}, "ground_state": {"method": "r²SCAN+rVV10", "program": "dft", "energy_above_hull_meV_per_atom": 23}, "notes_on_the_results": {"notes": ["By their coarse meshes of k-points, the list's energies can be several meV off.", "The lowest orders that were compared lie within 1 meV per magnetic atom of each other, so in this method the crystal would order only below about 10 K, if at all, unless other pairs of spins couple more strongly.", "The magnetic order is undecided, since the lowest states are too close to rank with confidence. One of them has a net moment of 2.0 μB per formula unit, and the values are for another. Spins are opposed in all of the Ce–Ce pairs at 4.17 Å and in all at 4.21 Å. The spins form alternating (010) layers, 2.1 to 4.2 Å apart.", "This is the lowest state found from 11 collinear starts. The list's distances and energies, per Ce, are from rougher runs with fewer k-points, on the structure relaxed from parallel spins. With the full k-points, and relaxed only where that promised a gain, this state lies 0.4 meV per Ce below parallel spins. Relaxing this order promised next to no gain, so its structure is the one to which the parallel start relaxed. The gap depends on the order: in r²SCAN+rVV10 and on the same k-points, another state, with a net moment of 2.0 μB per formula unit, has a gap that is 0.10 eV narrower. The list leaves out further states, from 0.0 up."]}}